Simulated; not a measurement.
{"film": "amorphous ZnSnO₃", "guest": "Cu", "charge": "+1", "method": "Plane-wave PAW DFT in our DFT code, at Γ, in fixed periodic cells with one added atom of the guest. Many starts were proposed by a learned potential, and r²SCAN found every structure here, with a cutoff of 330 eV, coarse grids and a held total spin. Energies are single points at those structures, with a free spin and the program's search for lower electronic states, in r²SCAN, r²SCAN+rVV10 and PBEsol at 570 eV, and in HSE06 and DD-PBE0 at 510 eV. (The cutoffs are smooth, and the program's warnings quote their upper ends, 10% higher.) Another method may prefer another site, spin or path than r²SCAN's. DD-PBE0 is PBE0 with 1/ε∞ of exact exchange, here 0.24. A full shell with a wide gap was tested for a magnetic state only in r²SCAN. There is no spin–orbit coupling, and no thermal or zero-point term. A cell's highest filled and lowest empty Kohn–Sham levels are given where they lie at the guest, shifted for its images, which can put them outside the gap.", "cells": "The film is modelled by 6 periodic cells, with no surface, which were chosen from 8 for a low energy and a wide gap. First the learned potential PET-MAD-S 1.6 quenched them from the melt at a median rate of about 60 K/ps, with springs to keep hot anions from pairing. r²SCAN, in an earlier build of our DFT code, then aged each by keeping whichever of over 100 local disturbances lowered it, and r²SCAN+rVV10 relaxed it to zero stress. This record uses 2 of them.", "check_against_measurements": "This film and charge haven't been checked. In the method's main check, which it missed, singly charged ions' barriers in SiO₂ and As₂Se₃ were about a quarter too low. Six looser comparisons were from 56% too low to 31% too high, and four disputed or doubtful measurements were missed by factors of 2 to 9.", "known_errors": "Cells' barriers scatter by a median 21% of their mean. A missed chain leaves a barrier too high, and a missed site too low. Searched twice as hard from another seed, 11 barriers under 2.8 eV moved by a mean of 7% (37% at worst). Higher ones are usually too high: 11 moved by a mean of 12% (39% at worst), mostly downwards. The RPA, at r²SCAN's structures, differed from 113 full shells' barriers by a mean of 4%, and VASP's r²SCAN from 14 barriers by 1%. In cells four times as large, 9 barriers at charge +1 moved by a mean of 1.4%, and 3 other saddles weren't found again. Real films have rarer and deeper traps, and other defects, than a few small cells do.", "film_alone": {"atoms_in_a_cell": {"O": 63, "Sn": 21, "Zn": 21}, "density_g_per_cm3": 6.42, "r²SCAN_permittivity_at_Γ_as_a_median_of_three_cells": {"static": 15.03, "optical": 4.12}, "gap_at_Γ_eV": {"r²SCAN": 1.27, "r²SCAN+rVV10": 1.23, "PBEsol": 0.72, "HSE06": 2.41, "DD-PBE0": 3.04}}, "definitions": "A cell's barrier is the highest top on the lowest chain of hops found that takes the guest from its lowest site to a site at least 10 Å away, and counts from the lowest site. The search, in r²SCAN, pulled the guest from the low sites in many directions, ran elastic bands between some of them, converged the saddles that mattered, and relaxed to both sides of each. The other methods were run only at the first site and r²SCAN's one or two highest tops, so they can miss their own highest. It's that atom's own barrier, with no field and no other defect. The charge is the whole cell's, and the barrier has no correction for its images. The film's strain energy is that of its atoms as they stand, with the guest taken away, over the untouched film. Its lasting change compares the last site with the first, each emptied and relaxed. Two of the film's atoms count as bonded up to 0.33 Å over their covalent radii's sum, unless both are Si, Ge, B or P and they share two or more N, O or C neighbours. A bond is listed as broken or made only if their distance also changes by over 0.5 Å, and a metal's contacts with metals, Si or Ge aren't listed.", "this_charge's_mean_energy_over_the_stablest_at_mid-gap_eV": {"r²SCAN": 0.27, "HSE06": 0.81}, "mean_barrier_eV": {"r²SCAN": 1.47, "r²SCAN+rVV10": 1.47, "PBEsol": 1.38, "HSE06": 1.53, "DD-PBE0": 1.52}, "methods_spread_percent_of_r²SCAN's": 10, "methods_agree_on_the_cells'_order": true, "rates": {"about": "log₁₀ of the rate a second of such a move, from each method's mean barrier, with an assumed prefactor of 10¹³ a second, no field, and the film and the charge unchanged. An error of 0.2 eV is 1.5 powers of ten at 400 °C.", "100 °C": {"r²SCAN": -6.9, "r²SCAN+rVV10": -6.9, "PBEsol": -5.6, "HSE06": -7.7, "DD-PBE0": -7.5, "r²SCAN's_slowest_and_fastest_cells": [-7.4, -6.2]}, "400 °C": {"r²SCAN": 2.0, "r²SCAN+rVV10": 2.0, "PBEsol": 2.7, "HSE06": 1.5, "DD-PBE0": 1.6, "r²SCAN's_slowest_and_fastest_cells": [1.7, 2.4]}}, "by_cell": {"cell 1": {"search": "13 paths that a learned potential proposed, 257 pulls and 14 bands met 122 sites and 48 converged saddles, in 8,528 force calls, of which the last 3,721 gained little or nothing.", "barrier_eV": {"r²SCAN": 1.51, "r²SCAN+rVV10": 1.51, "PBEsol": 1.45, "HSE06": 1.52, "DD-PBE0": 1.51}, "r²SCAN": {"lowest_site": {"film's_bonds_changed": {"broken": {"Zn–O": 1, "Sn–O": 2}, "made": {"Sn–O": 2, "Zn–O": 1}}, "neighbours_Å": "O 1.78, O 1.80, O 2.22, Sn 2.66", "guest's_Bader_charge_e": 0.71, "cell's_moment_μB": 0, "highest_filled_level": {"over_the_film's_valence_edge_eV": -0.13, "share_on_the_guest": 0.34}, "film's_strain_energy_eV": 2.25, "atoms_within_3.6_Å_of_the_guest_xyz": "O 1.64 -0.14 0.66; O -1.72 0.04 -0.52; O 0.19 -1.67 -1.44; Sn -0.38 1.98 1.73; Zn 2.43 -0.65 -1.06; Zn -1.80 -1.87 -1.23; Zn -1.68 1.07 -2.15; O 0.16 1.92 -2.29; Sn 1.73 -1.95 1.65; O -1.58 0.67 2.65; Sn -2.99 0.37 1.09; O 0.29 -3.17 0.94; O -2.57 -1.51 1.72; O 0.35 3.40 0.63; O 0.75 -1.15 3.24; O -2.42 2.43 0.85; O 1.36 1.94 2.67"}, "highest_top": {"distance_from_the_lowest_site_Å": 5.5, "film's_bonds_changed_since_then": {"broken": {"Sn–O": 2, "Zn–O": 3}, "made": {"Zn–O": 2, "Sn–O": 2}}, "neighbours_Å": "O 1.80, O 1.95, O 2.08, Zn 2.37, Zn 2.44", "guest's_Bader_charge_e": 0.75, "cell's_moment_μB": 0.0, "guest's_Hirshfeld_moment_μB": 0.1, "highest_filled_level": {"over_the_film's_valence_edge_eV": 0.83, "share_on_the_guest": 0.59}, "film's_strain_energy_eV": 2.21, "atoms_within_3.6_Å_of_the_guest_xyz": "O -0.68 0.40 -1.62; O 1.76 -0.34 0.77; O -0.54 -0.22 1.99; Zn -1.63 1.15 1.28; Zn 0.66 -2.33 0.26; O -1.70 -2.06 -0.50; O 0.63 -2.07 -1.67; Sn 1.28 0.35 2.65; Sn -1.26 -1.45 -2.35; O -1.37 2.71 -0.08; O 0.73 2.36 1.96; Sn -0.66 2.34 -2.04; O -3.16 0.60 0.15; Sn 3.46 0.17 -0.12; O 2.83 1.10 -1.82; Zn -1.47 -1.80 2.72"}, "hops": [{"top_eV": 1.49, "neighbours_at_the_top_Å": "O 1.83, O 1.93, O 2.15, Zn 2.28", "next_site_eV": 0.54, "neighbours_there_Å": "O 1.90, O 1.91, O 2.27, Zn 2.39, Zn 2.82", "guest_moves_Å": 4.9, "film's_largest_move_Å": 1.5, "lesser_sites_passed": 6}, {"top_eV": 1.4, "neighbours_at_the_top_Å": "O 1.86, O 1.87, O 2.16, Zn 2.33, O 2.47", "next_site_eV": 0.59, "neighbours_there_Å": "O 1.82, O 1.86, O 2.06, Zn 2.33, Zn 2.73", "guest_moves_Å": 3.7, "film's_largest_move_Å": 1.6, "lesser_sites_passed": 3}, {"top_eV": 1.48, "neighbours_at_the_top_Å": "O 1.82, O 1.95, O 2.11, O 2.36, Sn 2.52", "next_site_eV": 0.42, "neighbours_there_Å": "O 1.79, O 1.83, O 2.32, Zn 2.41, Zn 2.42", "guest_moves_Å": 4.5, "film's_largest_move_Å": 1.3, "lesser_sites_passed": 2}, {"top_eV": 1.51, "neighbours_at_the_top_Å": "O 1.80, O 1.95, O 2.08, Zn 2.37, Zn 2.44", "next_site_eV": 0.07, "neighbours_there_Å": "O 1.86, O 1.87, O 2.26, O 2.48", "guest_moves_Å": 4.6, "film's_largest_move_Å": 1.3, "lesser_sites_passed": 3}, {"top_eV": 1.24, "neighbours_at_the_top_Å": "O 1.88, O 2.07, O 2.18, Sn 2.57", "next_site_eV": 0.27, "neighbours_there_Å": "O 1.82, O 1.84, O 2.13, Zn 2.31, O 2.58, Zn 2.58", "guest_moves_Å": 7.6, "film's_largest_move_Å": 0.7, "lesser_sites_passed": 7}, {"top_eV": 1.29, "neighbours_at_the_top_Å": "O 1.82, O 1.97, O 2.16, O 2.31, Sn 2.55", "next_site_eV": 0.58, "neighbours_there_Å": "O 1.84, O 1.85, O 2.55, Zn 2.95", "guest_moves_Å": 5.1, "film's_largest_move_Å": 0.7, "lesser_sites_passed": 6}], "film's_bonds_changed_at_the_end": {"broken": {"Sn–O": 2, "Zn–O": 1}, "made": {"Zn–O": 1, "Sn–O": 2}}, "lasting_change_in_the_film_eV": -0.04}}, "cell 2": {"search": "390 pulls and 12 bands met 159 sites and 44 converged saddles, in 13,021 force calls, of which the last 4,180 gained little or nothing.", "barrier_eV": {"r²SCAN": 1.42, "r²SCAN+rVV10": 1.43, "PBEsol": 1.31, "HSE06": 1.54, "DD-PBE0": 1.53}, "r²SCAN": {"lowest_site": {"film's_bonds_changed": {"broken": {"Zn–O": 1}, "made": {"Zn–O": 1}}, "neighbours_Å": "O 1.89, O 1.89, Zn 2.79", "guest's_Bader_charge_e": 0.76, "cell's_moment_μB": 0, "highest_filled_level": {"over_the_film's_valence_edge_eV": 0.46, "share_on_the_guest": 0.63}, "film's_strain_energy_eV": 1.0, "atoms_within_3.6_Å_of_the_guest_xyz": "O -1.67 -0.77 0.43; O 1.54 0.97 -0.51; O 1.49 0.44 2.13; O 0.27 -2.42 1.01; Zn 0.51 -2.56 -0.98; Zn 0.30 2.39 -1.42; O -1.56 2.28 -0.74; O -0.41 1.07 -2.69; Sn -1.29 -1.85 2.14; Zn -2.95 0.62 0.78; O -0.02 2.44 1.96; Sn 1.98 2.20 1.28; O 1.97 -1.82 -1.93; Sn 2.99 -0.09 -1.51; Zn -2.69 -1.76 -1.02; O -1.25 -0.20 3.17; O -1.24 -2.91 -1.65; Zn 2.72 -0.99 2.10"}, "highest_top": {"distance_from_the_lowest_site_Å": 7.1, "film's_bonds_changed_since_then": {"broken": {"Zn–O": 4}, "made": {"Zn–O": 3}}, "neighbours_Å": "O 1.89, O 2.01, O 2.17, Zn 2.30, O 2.46, Zn 2.54", "guest's_Bader_charge_e": 0.79, "cell's_moment_μB": 0.0, "guest's_Hirshfeld_moment_μB": 0.14, "highest_filled_level": {"over_the_film's_valence_edge_eV": 0.75, "share_on_the_guest": 0.51}, "film's_strain_energy_eV": 2.27, "atoms_within_3.6_Å_of_the_guest_xyz": "O 1.08 -1.51 0.34; O -0.71 1.57 -1.02; O -1.87 -0.31 1.07; Zn 1.11 0.82 -1.83; O -0.11 1.53 1.92; Zn -1.78 1.62 0.81; O -0.07 -1.30 -2.53; Zn -0.97 -1.39 2.34; O 1.99 2.12 -0.24; Sn 0.11 -3.06 -0.52; O -1.55 -2.82 0.64; Zn 1.69 2.27 1.75; Zn 2.91 -1.56 -0.56; Zn 0.54 3.24 -0.70; O 2.55 -0.44 -2.21; Sn -3.03 -1.56 0.06"}, "hops": [{"top_eV": 1.15, "neighbours_at_the_top_Å": "O 1.92, O 2.00, Zn 2.37, O 2.37, O 2.40, Zn 2.48, Zn 2.59", "next_site_eV": 0.86, "neighbours_there_Å": "O 1.92, O 1.97, O 2.26, Zn 2.42, Zn 2.47, Zn 2.52, O 2.55, Zn 2.71", "guest_moves_Å": 4.7, "film's_largest_move_Å": 2.0, "lesser_sites_passed": 2}, {"top_eV": 1.16, "neighbours_at_the_top_Å": "O 1.90, O 2.07, O 2.20, Zn 2.45, Zn 2.91", "next_site_eV": 0.28, "neighbours_there_Å": "O 1.85, O 1.86, O 2.50, Zn 2.53", "guest_moves_Å": 1.7, "film's_largest_move_Å": 1.6, "lesser_sites_passed": 1}, {"top_eV": 1.06, "neighbours_at_the_top_Å": "O 1.86, O 1.98, O 2.08, Zn 3.13", "next_site_eV": 0.63, "neighbours_there_Å": "O 1.77, O 1.83, O 2.35, Zn 2.54", "guest_moves_Å": 3.5, "film's_largest_move_Å": 2.0, "lesser_sites_passed": 4}, {"top_eV": 1.33, "neighbours_at_the_top_Å": "O 1.83, O 1.95, O 2.27, Zn 2.33, Zn 2.39, Zn 2.44", "next_site_eV": 0.17, "neighbours_there_Å": "O 1.84, O 1.89, O 2.25, Zn 2.89, Zn 3.00", "guest_moves_Å": 2.0, "film's_largest_move_Å": 1.1, "lesser_sites_passed": 2}, {"top_eV": 1.42, "neighbours_at_the_top_Å": "O 1.89, O 2.01, O 2.17, Zn 2.30, O 2.46, Zn 2.54", "next_site_eV": 0.81, "neighbours_there_Å": "O 1.85, O 1.93, O 2.13, Zn 2.45, O 2.57, Sn 2.78", "guest_moves_Å": 4.2, "film's_largest_move_Å": 0.9, "lesser_sites_passed": 6}, {"top_eV": 1.2, "neighbours_at_the_top_Å": "O 1.90, O 1.98, O 2.04, O 2.13, Zn 2.52", "next_site_eV": 0.22, "neighbours_there_Å": "O 1.93, O 1.95, O 2.20, O 2.32, Zn 2.55", "guest_moves_Å": 3.8, "film's_largest_move_Å": 1.7, "lesser_sites_passed": 2}], "film's_bonds_changed_at_the_end": "none", "lasting_change_in_the_film_eV": 0.0}}}, "run_times": ["further relaxations at one charge, in r²SCAN at the searches' cutoff, in our DFT code, 2 runs (106 atoms): 841 to 975 s each on 16 vCPUs (Intel Xeon).", "a stretch of the search for hops, in r²SCAN at the searches' cutoff, in our DFT code, 7 runs (106 atoms): 4 to 7,904 s each on 16 vCPUs (AMD EPYC, AMD EPYC 9755, Intel Xeon).", "searches for saddles and their ends with a learned potential, and not DFT, 2 runs (106 atoms): 212 to 262 s each on one shared H100.", "saddles from proposed paths, in r²SCAN at the searches' cutoff, in our DFT code (106 atoms): 3,079 s on 16 vCPUs (Intel Xeon 6975P-C).", "bands that could complete a lower chain, in r²SCAN at the searches' cutoff, in our DFT code, 2 runs (106 atoms): 20 to 35 s each on one H100.", "single points in r²SCAN, with the search for lower states, in our DFT code, 8 runs (105 to 106 atoms): 122 to 1,460 s each on 8 vCPUs (AMD EPYC, Intel Xeon).", "single points in r²SCAN, then r²SCAN+rVV10, then PBEsol, with the search for lower states, in our DFT code, 6 runs (106 atoms): 334 to 1,013 s each on 8 vCPUs (AMD EPYC, Intel Xeon).", "single points in HSE06, then DD-PBE0, with the search for lower states, in our DFT code, 6 runs (106 atoms): 534 to 1,816 s each on 16 vCPUs (AMD EPYC, Intel Xeon).", "relaxations of the film with the guest taken out, in r²SCAN at the searches' cutoff, in our DFT code, 2 runs (105 atoms): 142 to 573 s each on 4 vCPUs (AMD EPYC, Intel Xeon)."]}